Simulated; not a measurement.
{"property": "capture of carriers at a defect's level", "host": "monoclinic HfO₂", "formula": "HfO2", "space_group": "P2_1/c", "defect": "S on a site of O next to a vacancy of O", "symbol": "S_O–v_O", "level": "(+3/+2)", "lies_on": "site 2 of O's 2 kinds (3 Hf at a mean 2.08 Å in the crystal) and site 2 of O's 2 kinds (3 Hf at a mean 2.08 Å in the crystal)", "method": "Every value is calculated by DFT, and not measured, in our plane-wave PAW DFT code. Each is under its method's name: the screened hybrid HSE06; DD-r²SCAN, which is r²SCAN with a share of 1/ε∞ = 0.22 of unscreened exact exchange; the middle-range hybrid HISS; or plain r²SCAN, whose gap is too narrow. The cell has 144 sites, on r²SCAN's lattice, with one mean-value k-point and smooth cutoffs centred on 510 eV (HSE06 and HISS) and 540 eV (DD-r²SCAN and r²SCAN). Each charge's start came from a search of many sites, shapes and spins in r²SCAN and HSE06, on an earlier build. HSE06 relaxed those starts. To find two states that a downhill path joins, one charge's structure is then given the other charge and relaxed. Each method relaxed both states at those spins, and followed each along the line through the minima, with closed shells kept unpolarised. Lower electronic states were searched for at both minima's structures, and not at the other points. The points take a looser SCF tolerance than the default, which moved a test's energy by under 0.2 meV. Where the carrier leaves its orbital on the defect, the difference of the two curves is extended as a straight line. Levels have Kumagai and Oba's correction (Phys. Rev. B 89, 195205), and count from that method's own band edges. The ions beyond the cell are added, as a second vibration that a point charge displaces, to the relaxation energies, Huang–Rhys factors, light, barriers and cross-sections. Cross-sections follow Alkauskas, Yan and Van de Walle (Phys. Rev. B 90, 075202), on each method's anharmonic curves. All take HSE06's electron–phonon coupling with the bands within 26 meV of the edge, uncorrected for the cell's charge, and a point charge's Sommerfeld factor at HSE06's harmonic mean mass. That analysis is by our own code. There is no spin–orbit coupling, dispersion term, vibrational entropy or narrowing of the gap by vibrations.", "lab_check": {"result": "This kind missed most of the marks that were set before it was compared with measurements. Only its levels passed. The figures are HSE06's, mostly for Si, Ge and GaN, and no gate oxide or silicon nitride was checked.", "levels": "Passed in HSE06 and DD-r²SCAN, and missed in the other two. 55 of 57 were found, and missed by 0.13 eV on average (10% of the gap), and by up to 0.67. DD-r²SCAN's missed by 0.13, HISS's by 0.18 and r²SCAN's by 0.28. Differences within a host missed by 0.14 eV, which is 90% of their mean size, though those over 0.2 eV had the right sign in 93% of pairs. The only three in oxides (Ga₂O₃ and ZnO) were all about 0.4 eV too shallow (34 to 71% of their depth). HSE06's gaps of GaN and AlN are 8% too narrow, and the other hybrids' 5 to 16% too wide. Oxides' gaps may be further off.", "relaxation_energies": "Missed. 20 were too large by 0.17 eV on average (53% of the measured mean), as an offset and not a factor, and the other hybrids' were larger still. In GaN about 0.07 eV of that comes from how the measured ones are defined. Changes within a host were good to 28%, and those over 0.1 eV had the right sign in 96% of pairs. Ten phonon energies were 37% too low, largely as they leave out the ions beyond the cell.", "light": "Missed. All 16 energies were too low, by 0.45 eV on average (17%; DD-r²SCAN's missed by 12% and HISS's by 11%) and by up to 1.3 in ZnO, though changes over 0.2 eV within a host all had the right sign. Ten widths in GaN were within 11% on average, but their order was unreliable.", "cross_sections": "Missed badly. 30 of 44 got a value. The 16 that release under three times their relaxation energy were off by a median factor of 10, and by up to 10⁵. The other 14 were off by a median factor of about 6,000, and by up to 10¹⁰ or more, nearly all too low, as were all 7 at attractive centres.", "barriers": "Missed. The cross-sections' own had a value for only 11, which missed by 0.02 eV on average, or as much as their size. Of the 16 classical barriers on the curves, 8 were under 0.1 eV, and the rest were 0.12 to 2.3 eV. So a high barrier or a small cross-section here doesn't show that the real capture is slow."}, "known_error": "A random sample, of 69 levels of 25 defects, was repeated in HSE06 in a cell about twice as large, at one k-point. In gaps over 2 eV the levels moved by 0.3% of the gap on average, the relaxation energies by 1.5% of their mean and the barriers by 5% of theirs. In narrower gaps those were 1.3%, 7% and 27%, the last mostly in a few cases. Cross-sections typically moved under twofold, but at worst by over 10⁵ (in Ge). By the later, fuller set of those repeats, about one in nine distances between the minima, and one in seven Huang–Rhys factors, moved by 10% or more. Searching 26 crossings in all coordinates changed their barriers by about 20% of their mean, and lowered 5 by over 0.1 eV. In a small cell, VASP's HSE06 repeated 172 sums of the two relaxation energies to 0.3% of their mean in the wider gaps, and to 0.5% in the narrower. In one more it ended in another electronic state, and was 55% higher. A barrier that rests on an extended curve is rough. Searching 61 defects again, with three times the random moves, found a lower state at 7 of their 183 stable charges (4%).", "definitions": "Q is the mass-weighted distance along the straight line from the higher charge's minimum (x = 0) to the lower's (x = 1). A charge's relaxation energy is its energy at the other's structure above its own minimum. Its phonon energy is from the cell's curvature along Q about that minimum, and its Huang–Rhys factor counts the phonons in its relaxation. A barrier on the curves is the least classical energy at which the two states meet, with the carrier at its band's edge. Tunnelling or a crossing off the line can make a real activation energy far lower, and a repulsive centre's field adds to it. Marcus's is (released − λ)²/4λ, for the mean relaxation energy λ, where the two are within twofold. A capture is inverted if it releases more than the final charge's relaxation energy. Light's energies are vertical ones, between the level and that band's edge. They're given where they lie in the gap and both charges keep the carrier on the defect, and don't show that it glows. A width is at half height, for a Gaussian. It takes one vibration along the line for all those in the cell, and so is narrower than they would give wherever soft and stiff ones both take part. A cross-section is for direct capture by many phonons alone, into one final structure, and is the coefficient over √(3kT/m), with the density-of-states mass. It leaves out capture through excited or hydrogen-like states, other vibrations, Auger capture and light, so a real one can be far larger. The carrier is taken to be in its band, though many oxides trap holes by themselves. A host's atom between the sites, with an empty site beside it, has sometimes just swung aside by about 1 Å, with its bonds whole. A small v is a vacancy.", "notes_with_values_in_HSE06_unless_they_name_another_method": ["In this host HSE06 traps a hole with no defect, about 0.11 eV from its band's edge. So a defect binds one only by as much as its level is deeper than that.", "Some of these results are doubtful; see the notes after them."], "band_gap_eV": {"HSE06": 5.72, "DD-r²SCAN": 6.58, "HISS": 6.58, "r²SCAN": 4.59}, "level_above_valence_band_eV": {"HSE06": 0.74, "DD-r²SCAN": 1.14, "HISS": 1.18, "r²SCAN": 0.11}, "distance_between_the_minima_u½Å": {"HSE06": 3.26, "DD-r²SCAN": 3.28, "HISS": 3.33, "r²SCAN": 3.05}, "longest_move_of_an_atom_Å": {"HSE06": 0.21, "DD-r²SCAN": 0.21, "HISS": 0.22, "r²SCAN": 0.18}, "part_of_each_relaxation_energy_from_ions_beyond_the_cell_eV": 0.28, "states": [{"charge": 3, "net_spin_μB": 1, "structure_in_HSE06": "One S lies between the sites, with 5 O at 2.38 to 2.81 Å and 4 Hf at 2.47 to 2.82 Å. A 3-fold site of O is empty, 1.45 Å from the S. A 3-fold site of O is empty, 1.58 Å from the S. The two empty sites are 2.79 Å apart.", "relaxation_is_a_rough_one_from_an_extended_curve_in": "r²SCAN", "relaxation_energy_eV": {"HSE06": 0.98, "DD-r²SCAN": 1.04, "HISS": 1.14, "r²SCAN": 0.78}, "phonon_energy_meV": {"HSE06": 25, "DD-r²SCAN": 25, "HISS": 26, "r²SCAN": 23}, "Huang_Rhys_factor": {"HSE06": 32.0, "DD-r²SCAN": 33.0, "HISS": 36.0, "r²SCAN": 25.0}}, {"charge": 2, "net_spin_μB": 0, "structure_in_HSE06": "One S lies between the sites, with 4 Hf at 2.43 to 2.70 Å and 6 O at 2.64 to 3.14 Å. A 3-fold site of O is empty, 1.36 Å from the S. A 3-fold site of O is empty, 1.67 Å from the S. The two empty sites are 2.79 Å apart.", "relaxation_energy_eV": {"HSE06": 1.24, "DD-r²SCAN": 1.28, "HISS": 1.33, "r²SCAN": 1.07}, "phonon_energy_meV": {"HSE06": 28, "DD-r²SCAN": 28, "HISS": 28, "r²SCAN": 27}, "Huang_Rhys_factor": {"HSE06": 38.0, "DD-r²SCAN": 39.0, "HISS": 40.0, "r²SCAN": 33.0}}], "electron_capture": {"reaction": "S_O–v_O(+3) + e⁻ → S_O–v_O(+2)", "centre": "attractive", "energy_released_eV": {"HSE06": 4.98, "DD-r²SCAN": 5.44, "HISS": 5.4, "r²SCAN": 4.47}, "barrier_on_the_curves_eV": {"DD-r²SCAN": "over 2.5", "HISS": "over 2.5"}, "Marcus's_barrier_eV": {"HSE06": "over 2.5", "DD-r²SCAN": "over 2.5", "HISS": "over 2.5", "r²SCAN": "over 2.5"}, "emitted_light_eV": {"HSE06": 3.74, "DD-r²SCAN": 4.16, "HISS": 4.06, "r²SCAN": 3.4}, "its_width_at_0_K_eV": {"HSE06": 0.54, "DD-r²SCAN": 0.54, "HISS": 0.55, "r²SCAN": 0.51}, "absorbed_light_that_frees_the_carrier_eV": {"DD-r²SCAN": 6.48, "HISS": 6.53}, "doubts_on_the_cross_section": "In HSE06 the capture releases over three times its relaxation energy, where one vibration gives far too little, and other routes usually take over. An attractive centre often captures much faster through its hydrogen-like states.", "direct_multiphonon_cross_section_at_300_K_cm²": {"HSE06": "under 1e-24", "DD-r²SCAN": "under 1e-24", "HISS": "under 1e-24", "r²SCAN": "under 1e-24"}, "in_HSE06": {"coupling_eV_per_u½Å": 0.02, "coupling_taken_at": "S_O–v_O(+3)", "Sommerfeld_factor_at_300_K": 31.0}}, "hole_capture": {"reaction": "S_O–v_O(+2) + h⁺ → S_O–v_O(+3)", "centre": "repulsive", "energy_released_eV": {"HSE06": 0.74, "DD-r²SCAN": 1.14, "HISS": 1.18, "r²SCAN": 0.11}, "barrier_rests_on_an_extended_curve_in": "HSE06 and DD-r²SCAN", "barrier_on_the_curves_eV": {"HSE06": 0.02, "DD-r²SCAN": 0.0, "HISS": 0.0}, "Marcus's_barrier_eV": {"HSE06": 0.03, "DD-r²SCAN": 0.0, "HISS": 0.0, "r²SCAN": 0.18}, "emitted_light_eV": {"DD-r²SCAN": 0.1}, "absorbed_light_that_frees_the_carrier_eV": {"HSE06": 1.98, "DD-r²SCAN": 2.42, "HISS": 2.51, "r²SCAN": 1.18}, "doubts_on_the_cross_section": "The coupling along the line is very weak, as it is where symmetry forbids it, so other vibrations, or a band just past the edge, may carry the capture. With the coupling at S_O–v_O(+2) instead, HSE06 gives 6.9e-24 cm², though that coupling may be another orbital's. A point charge overstates the repulsion of so heavy or weakly screened a carrier.", "direct_multiphonon_cross_section_at_300_K_cm²": {"HSE06": 6e-22, "DD-r²SCAN": 1.5e-21, "HISS": 1.5e-21, "r²SCAN": 1.6e-24}, "its_range_among_the_hybrids_in_decades": 0.4, "in_HSE06": {"coupling_eV_per_u½Å": 0.0023, "coupling_taken_at": "S_O–v_O(+3)", "Sommerfeld_factor_at_300_K": 6.9e-06, "coefficient_at_300_K_cm³_per_s": 4e-15, "cross_section_cm²": {"150 K": 1.6e-23, "450 K": 3.2e-21}, "its_activation_energy_near_300_K_eV": 0.12}}, "agreement_between_methods": {"the_level_lies": {"in the gap's lower half": "HSE06, DD-r²SCAN, HISS and r²SCAN"}, "the_lower_barrier_on_the_curves_is": {"the hole's": "HSE06, DD-r²SCAN, HISS and r²SCAN"}, "the_electron's_capture_is": {"inverted": "HSE06, DD-r²SCAN, HISS and r²SCAN"}, "the_hole's_capture_is": {"not inverted": "HSE06 and r²SCAN", "inverted": "DD-r²SCAN and HISS"}, "range_of_λ_among_the_hybrids_as_percent_of_its_mean": 11}, "atoms_in_HSE06": {"orbital_that_takes_the_carrier": "By Löwdin's projections at x = 0.5 and one k-point, which can make like atoms differ, it has 50% on S1 (mostly p), 17% on O3 (mostly p) and 6% on O2 (mostly p), and 3% on the half of the atoms that is furthest from the defect.", "bonds_and_near_distances_that_change_most_Å_from_+3_to_+2": ["S1–O3 2.38 → 2.64", "Hf2–S1 2.650 → 2.516", "O3–Hf8 2.192 → 2.066", "Hf1–S1 2.821 → 2.704", "O3–Hf7 2.295 → 2.183", "Hf5–Hf2 3.794 → 3.696", "Hf5–Hf4 4.466 → 4.380", "Hf1–O10 2.123 → 2.201", "Hf6–O2 2.265 → 2.191", "Hf1–Hf2 4.247 → 4.176"], "shortest_distances_between_a_vacancy's_neighbours_Å": ["Hf–Hf 3.54 → 3.49 (3.31 in the perfect crystal)", "Hf–Hf 3.58 → 3.59 (3.31 in the perfect crystal)", "Hf–Hf 3.75 → 3.72 (3.41 in the perfect crystal)", "Hf–Hf 3.79 → 3.70 (3.41 in the perfect crystal)", "Hf–Hf 4.25 → 4.18 (3.91 in the perfect crystal)", "Hf–Hf 4.47 → 4.38 (3.91 in the perfect crystal)"], "columns": "atom | place at x = 0, in Å from the defect's middle | move to x = 1, in Å | moments at x = 0 and 1, in μB | Bader charges likewise", "nearest_atoms": ["S1 | 0.18 0.31 0.18 | -0.06 -0.01 0.09 | 0.50 0.00 | -0.80 -1.22", "Hf1 | 1.56 -1.76 1.51 | -0.03 0.07 -0.08 | 0.02 0.00 | 2.71 2.71", "Hf2 | -1.57 1.07 2.02 | -0.01 -0.01 -0.04 | 0.03 0.00 | 2.72 2.71", "Hf3 | -0.66 1.00 -3.41 | 0.00 0.00 0.01 | 0.00 0.00 | 2.75 2.75", "Hf4 | 2.05 1.49 -1.12 | -0.02 -0.07 0.07 | 0.01 0.00 | 2.70 2.71", "O1 | -1.94 -0.23 -2.25 | -0.02 0.01 0.00 | 0.00 0.00 | -1.42 -1.42", "Hf5 | -1.20 -1.54 -0.71 | -0.03 0.06 0.02 | 0.01 0.00 | 2.67 2.66", "O2 | -2.47 -0.18 0.39 | -0.15 -0.01 -0.02 | 0.07 0.00 | -1.39 -1.41", "O3 | 2.52 -0.13 0.27 | 0.21 0.01 -0.02 | 0.23 0.00 | -1.28 -1.39", "O4 | 1.09 1.94 -2.90 | -0.01 -0.03 0.03 | 0.00 0.00 | -1.37 -1.37", "O5 | -0.63 0.10 3.60 | -0.01 0.01 0.01 | 0.00 0.00 | -1.37 -1.37", "O6 | 0.61 -2.37 -0.34 | -0.01 0.01 -0.05 | 0.02 0.00 | -1.36 -1.37", "O7 | 0.18 -3.04 2.24 | 0.01 0.02 -0.03 | 0.00 0.00 | -1.36 -1.37", "O8 | 0.54 -0.56 -3.93 | -0.01 -0.01 0.01 | 0.00 0.00 | -1.37 -1.37", "O9 | 0.16 2.15 2.31 | -0.02 0.03 0.02 | 0.00 0.00 | -1.35 -1.35", "Hf6 | -3.73 -1.67 1.53 | -0.01 0.01 0.00 | 0.00 0.00 | 2.78 2.78", "Hf7 | 3.67 0.94 1.94 | 0.03 -0.03 -0.03 | 0.00 0.00 | 2.78 2.77", "O10 | 2.57 -2.73 3.11 | -0.01 0.02 -0.02 | 0.00 0.00 | -1.40 -1.40", "Hf8 | 4.12 -1.24 -0.73 | 0.04 -0.01 0.01 | 0.01 0.00 | 2.77 2.77", "O11 | 4.78 -0.59 1.18 | 0.11 0.00 0.03 | 0.02 0.00 | -1.35 -1.35"]}, "curves_in_HSE06": {"columns": "x | Q in u½Å | the cell's energy in eV above its own minimum, of S_O–v_O(+3) | of S_O–v_O(+2). Brackets mark a point that the curve leaves out, as one charge's electrons are changing their state there or before it, and a dash one that wasn't obtained.", "points": ["-1.79 | -5.83 | 2.589 | 6.983", "-1.31 | -4.29 | 1.400 | 4.966", "-0.87 | -2.82 | 0.604 | 3.284", "-0.43 | -1.39 | 0.145 | 1.938", "0.00 | 0.00 | 0.000 | 0.958", "0.25 | 0.82 | 0.049 | 0.541", "0.50 | 1.63 | 0.191 | 0.241", "0.75 | 2.45 | 0.420 | 0.060", "1.00 | 3.26 | (0.699) | 0.000", "1.38 | 4.50 | (1.111) | 0.142", "1.78 | 5.81 | – | 0.603", "2.19 | 7.14 | – | 1.404", "2.61 | 8.52 | – | 2.605"]}, "host_crystal": {"primitive_cell_Å": ["5.1136 0.0000 -0.0068", "0.0000 5.1816 0.0000", "-0.8647 0.0000 5.2237"], "supercell_matrix": [[-1, 2, -1], [1, 2, 1], [2, -1, -1]], "nearest_image_Å": 12.4, "means_over_directions_in_r²SCAN": {"optical_permittivity": 4.55, "static_permittivity": 17.6, "mean_longitudinal_optical_phonon_meV": 83}, "masses_of_one_band_and_valley_in_HSE06": {"electron": {"density_of_states": 1.6, "harmonic_mean": 1.3}, "hole": {"density_of_states": 3.1, "harmonic_mean": 2.7}}}, "notes_on_the_results": {"notes_with_values_in_HSE06_unless_they_name_another_method": ["This S_O–v_O(+3) lies 0.26 eV above the lowest that was found at that charge, and so is metastable. The level between the two charges' lowest states is at 1.00 eV from the valence band's edge.", "In S_O–v_O(+3), S has left its site.", "S_O–v_O(+3) is never the lowest charge (a negative U), by at least 0.60 eV: +4 and +2 are equal at 1.60 eV from the valence band's edge.", "In S_O–v_O(+2), S has left its site.", "In HSE06 the carrier changes its orbital on the defect between the minima. The curves keep to one orbital, so barriers beyond that change are less sure."]}, "run_times": ["HSE06 relaxation and search for lower electronic states in our DFT code, 4 runs (143 atoms): 28 to 45 s each on one H100.", "HSE06 in our DFT code: both charges' relaxations, the points of both curves, and the searches for lower electronic states (143 atoms): 231 s on one H100.", "HSE06 relaxation of the perfect supercell, and band edges in the primitive cell, in our DFT code (144 atoms): 19 s on one H200.", "HSE06 electron–phonon couplings with the band edges in our DFT code (143 atoms): 156 s on one H100.", "DD-r²SCAN in our DFT code: both charges' relaxations, the points of both curves, and the searches for lower electronic states (143 atoms): 285 s on one H100.", "DD-r²SCAN relaxation of the perfect supercell, and band edges in the primitive cell, in our DFT code (144 atoms): 17 s on one H200.", "HISS in our DFT code: both charges' relaxations, the points of both curves, and the searches for lower electronic states (143 atoms): 284 s on one H100.", "HISS relaxation of the perfect supercell, and band edges in the primitive cell, in our DFT code (144 atoms): 49 s on one H200.", "r²SCAN in our DFT code: both charges' relaxations, the points of both curves, and the searches for lower electronic states (143 atoms): 1,121 s on 32 vCPUs (AMD EPYC 9755).", "r²SCAN relaxation of the perfect supercell, and band edges in the primitive cell, in our DFT code (144 atoms): 20 s on 32 vCPUs (AMD EPYC)."]}